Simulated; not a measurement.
{"formula": "Pd3Ag2As2", "space_group": "C2/m", "property": "core-level shift in X-ray photoemission", "of": {"line": "Ag 3d", "reference": "silver, in space group 225"}, "method": {"name": "r²SCAN without spin–orbit coupling, with a core electron lifted to the Fermi level on one atom in a supercell of 42 atoms, and the valence electrons relaxed (ΔSCF). Our own script subtracts the reference crystal's result", "program": "VASP 6.6.1", "known_error": "In our tests on 43 lines of metals it missed the measured shifts by 0.3 eV on average, and Pd's and Pt's in intermetallics were about 0.6 too high."}, "notes": ["A positive shift is a higher binding energy than the reference's. The initial-state part is from the level's depth in the ground state, and the screening part is positive where the hole is screened less well than in the reference. Satellites, vibrations and surfaces are left out.", "The level's depth is from the crystal's own cell, and the screening part from two runs of the supercell with the same settings, with the hole and without. There the hole's atom is a species of its own, and the others may have softer PAW files.", "The reference was calculated at its measured structure."], "structure": {"cell": {"a": 11.727, "b": 3.169, "c": 7.022, "beta": 114.47}, "sites": [["Pd", "2a", 0, 0, 0], ["Pd", "4i", 0.1349, 0, 0.4421], ["Ag", "4i", 0.4129, 0, 0.2643], ["As", "4i", 0.3165, 0, 0.7965]], "relaxed_in": "r²SCAN", "starting_structure": "a calculated one from the Alexandria database"}, "values": {"binding_energy_from_the_fermi_level_eV": 368.06, "binding_energy_shift_eV": -0.24, "initial_state_part_eV": -0.42, "screening_part_eV": 0.17, "counted_from": "the Fermi level", "reference_counted_from": "the Fermi level"}, "ground_state": {"method": "r²SCAN", "program": "our DFT code", "energy_above_hull_meV_per_atom": 66, "magnetic_order": "none"}, "run_times": {"this_property": ["VASP, r²SCAN ground state with its core levels, 2 runs: 19 s (1 atom, 23×23×23 k-mesh) and 3.1 min (7 atoms, 756 k-points) on 16 vCPUs.", "VASP, r²SCAN ΔSCF core-level binding energy from a ground state and a core-hole run, 2 runs: 3.0 min (27 atoms, 4×4×4 k-mesh) and 9.1 min (42 atoms, 45 k-points) on 16 vCPUs.", "Together these used 4.1 vCPU-hours.", "Its runs, timed or not, include those on its reference."]}}